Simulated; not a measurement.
{"formula": "Ti2Zn3Al3", "space_group": "Pmmm", "property": "relaxed structure and formation energy", "method": {"name": "r²SCAN", "program": "dft", "known_error": "On alloys and other crystals with few anions or none in our tests, it missed measured formation enthalpies by 0.05 eV per atom and volumes by 1.5% on average. Its competing phases and elements may have used any of our builds. Put on one zero, their energies agreed within 0.13 meV per atom in nine of ten, but about one magnetic run in fifty ended in another state."}, "notes": ["A learned potential took the relaxation's first steps, and DFT finished it. No distortion of lower symmetry was looked for, except any that an order of spins or orbitals brings, so the crystal may be unstable against one.", "The hull is built from a list of measured and predicted phases of these elements, in the same method. Most of those were relaxed by a learned potential and then loosely by DFT, which in a few left the potential's cell as it was.", "In our tests the cohesive energies of 22 transition metals missed by 0.4 eV per atom on average, and a compound carries its elements' errors in proportion.", "The states at the Fermi level are averaged over about 0.1 eV.", "A label such as Zn1 counts that element's sites, in the structure's order.", "The formation energy is relative to ω-Ti (lower in r²SCAN than its usual form), hcp Zn and fcc Al.", "Our list of phases has no other structure of this formula, so none was compared."], "values": {"formation_energy_eV_per_atom": -0.397, "energy_above_hull_meV_per_atom": 0, "cohesive_energy_eV_per_atom": 3.47, "band_gap_eV": 0.0, "states_at_fermi_level_per_eV_per_atom": 0.35, "unenhanced_sommerfeld_coefficient_mJ_per_K2_per_mol_of_atoms": 0.84, "density_g_per_cm3": 5.19, "volume_Å3_per_atom": 14.9, "magnetic_order": "none", "dimensions_of_bonding": 3, "is_polar": false, "nearest_neighbours_Å": {"Ti–Al": 2.74, "Zn–Zn": 2.74, "Zn–Al": 2.75}, "neighbours": {"Ti": "6 Al (2 at 2.74, 2 at 2.75 and 2 at 2.76 Å) and 6 Zn (2 at 2.77 and 4 at 2.78 Å) [cuboctahedron]", "Zn1": "4 Zn at 2.74 Å, 4 Ti at 2.77 Å and 4 Al at 2.78 Å [cuboctahedron]", "Zn2": "2 Zn at 2.74 Å, 6 Al (2 at 2.75, 2 at 2.76 and 2 at 2.77 Å) and 4 Ti at 2.78 Å [cuboctahedron]", "Al1": "8 Zn (4 at 2.75 and 4 at 2.78 Å) and 4 Ti at 2.76 Å [cuboctahedron]", "Al2": "4 Ti at 2.74 Å, 4 Zn at 2.77 Å and 4 Al at 2.78 Å [cuboctahedron]", "Al3": "4 Ti at 2.75 Å, 4 Zn at 2.76 Å and 4 Al at 2.78 Å [cuboctahedron]"}, "shortest_distances_of_other_pairs_Å": {"Ti–Ti": 3.84}, "lowest_mixture_of_other_formulas": [{"formula": "TiZn2Al", "space_group": "P4/mmm", "share_of_atoms": 0.5, "formation_energy_eV_per_atom": -0.357, "structure_is_from": "Alexandria"}, {"formula": "TiZnAl2", "space_group": "P4/mmm", "share_of_atoms": 0.5, "formation_energy_eV_per_atom": -0.425, "structure_is_from": "the Materials Project"}], "energy_above_that_mixture_meV_per_atom": -6}, "structure": {"cell": {"a": 3.914, "b": 3.938, "c": 7.736}, "sites": [["Ti", "2q", 0, 0, 0.252], ["Zn", "1e", 0, 0.5, 0], ["Zn", "2t", 0.5, 0.5, 0.2479], ["Al", "1b", 0.5, 0, 0], ["Al", "1d", 0.5, 0, 0.5], ["Al", "1g", 0, 0.5, 0.5]], "relaxed_in": "r²SCAN", "before_relaxation": {"source": "a calculated one from the Open Quantum Materials Database", "space_group": "Pmmm", "cell": {"a": 3.932, "b": 3.966, "c": 7.776}, "sites": [["Ti", "2q", 0, 0, 0.2528], ["Zn", "1e", 0, 0.5, 0], ["Zn", "2t", 0.5, 0.5, 0.2484], ["Al", "1b", 0.5, 0, 0], ["Al", "1d", 0.5, 0, 0.5], ["Al", "1g", 0, 0.5, 0.5]]}}, "notes_on_the_results": {"notes": ["The relaxed crystal is itself among the listed phases, one from OQMD.", "No lower state came from starting with parallel or opposed spins."]}, "run_times": {"relaxation_and_ground_state": ["The learned potential PET-MAD, first guess at the structure, which DFT may not use (8 atoms): 17 s on 4 vCPUs (AMD EPYC).", "r²SCAN single point, 10 runs (8 atoms): from 7 s to 28 s (both of those: 294 k-points, spin-polarised, light settings) on 4 vCPUs, summing to 2.2 min.", "r²SCAN single point, 4 runs (16 atoms, spin-polarised, light settings): from 5 s to 6 s (both of those: 160 k-points) on 16 vCPUs (AMD EPYC), summing to 22 s.", "r²SCAN relaxation (8 atoms, 320 k-points, 5 steps): 6 s on 16 vCPUs (AMD EPYC).", "r²SCAN single point with band energies (8 atoms, 392 k-points, bands at 330 k-points): 7 s on 16 vCPUs (AMD EPYC).", "Together these used 19 vCPU-minutes."]}}